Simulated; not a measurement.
{"formula": "ScZrNiRu", "space_group": "Pmmm", "property": "relaxed structure and formation energy", "method": {"name": "r²SCAN", "program": "dft", "known_error": "On alloys and other crystals with few anions or none in our tests, it missed measured formation enthalpies by 0.05 eV per atom and volumes by 1.5% on average. Its competing phases and elements may have used any of our builds. Put on one zero, their energies agreed within 0.13 meV per atom in nine of ten, but about one magnetic run in fifty ended in another state."}, "notes": ["A learned potential took the relaxation's first steps, and DFT finished it. No distortion of lower symmetry was looked for, except any that an order of spins or orbitals brings, so the crystal may be unstable against one.", "The hull is built from a list of measured and predicted phases of these elements, in the same method. Most of those were relaxed by a learned potential and then loosely by DFT, which in a few left the potential's cell as it was.", "In our tests the cohesive energies of 22 transition metals missed by 0.4 eV per atom on average, and a compound carries its elements' errors in proportion.", "The states at the Fermi level are averaged over about 0.1 eV.", "Our list of phases has no other structure of this formula, so none was compared."], "values": {"formation_energy_eV_per_atom": -0.546, "energy_above_hull_meV_per_atom": 53, "cohesive_energy_eV_per_atom": 5.71, "band_gap_eV": 0.0, "states_at_fermi_level_per_eV_per_atom": 0.65, "unenhanced_sommerfeld_coefficient_mJ_per_K2_per_mol_of_atoms": 1.53, "density_g_per_cm3": 7.47, "volume_Å3_per_atom": 16.45, "magnetic_order": "none", "dimensions_of_bonding": 3, "is_polar": false, "nearest_neighbours_Å": {"Sc–Ni": 2.77, "Zr–Ru": 2.77}, "neighbours": {"Sc": "4 Ni at 2.77 Å, 4 Ru at 2.78 Å, 4 Zr at 3.19 Å and 2 Sc at 3.23 Å", "Zr": "4 Ru at 2.77 Å, 4 Ni at 2.78 Å, 4 Sc at 3.19 Å and 2 Zr at 3.23 Å", "Ni": "4 Sc at 2.77 Å, 4 Zr at 2.78 Å, 4 Ru at 3.19 Å and 2 Ni at 3.23 Å", "Ru": "4 Zr at 2.77 Å, 4 Sc at 2.78 Å, 4 Ni at 3.19 Å and 2 Ru at 3.23 Å"}, "lowest_mixture_of_other_formulas": [{"formula": "ScZr5Ru6", "space_group": "Cmmm", "share_of_atoms": 0.5, "formation_energy_eV_per_atom": -0.735, "structure_is_from": "Alexandria"}, {"formula": "ScNi", "space_group": "Pm-3m", "share_of_atoms": 0.417, "formation_energy_eV_per_atom": -0.466, "structure_is_from": "the Materials Project"}, {"formula": "ZrNi", "space_group": "Cmcm", "share_of_atoms": 0.083, "formation_energy_eV_per_atom": -0.456, "structure_is_from": "the Materials Project"}], "energy_above_that_mixture_meV_per_atom": 53}, "structure": {"cell": {"a": 3.225, "b": 4.496, "c": 4.537}, "sites": [["Sc", "1a", 0, 0, 0], ["Zr", "1g", 0, 0.5, 0.5], ["Ni", "1f", 0.5, 0.5, 0], ["Ru", "1d", 0.5, 0, 0.5]], "relaxed_in": "r²SCAN", "before_relaxation": {"source": "a calculated one from the Alexandria database", "space_group": "Pmmm", "cell": {"a": 3.237, "b": 4.538, "c": 4.573}, "sites": [["Sc", "1a", 0, 0, 0], ["Zr", "1g", 0, 0.5, 0.5], ["Ni", "1f", 0.5, 0.5, 0], ["Ru", "1d", 0.5, 0, 0.5]]}}, "notes_on_the_results": {"notes": ["The formation energy is relative to hcp Sc (ferromagnetic in r²SCAN, unlike the real metal; the moments lower that metal by about 40 meV per Sc atom), ω-Zr (lower in r²SCAN than its usual form), ferromagnetic fcc Ni and hcp Ru.", "No lower state came from starting with parallel or opposed spins. The first, coarse run had moments, which died in the relaxation."]}, "run_times": {"relaxation_and_ground_state": ["The learned potential PET-OMat, first guess at the structure, which DFT may not use (4 atoms): 17 s on 4 vCPUs (Intel Xeon).", "r²SCAN single point, 12 runs: from 6 s (4 atoms, 480 k-points, light settings) to 20 s (8 atoms, 224 k-points, spin-polarised, light settings) on 4 vCPUs (AMD EPYC), summing to 2.4 min.", "r²SCAN relaxation, 3 runs (4 atoms, 5 steps): from 11 s (560 k-points, spin-polarised) to 22 s (3,146 k-points) on 16 vCPUs (AMD EPYC), summing to 46 s.", "r²SCAN single point with band energies (4 atoms, 648 k-points, bands at 518 k-points): 17 s on 4 vCPUs (AMD EPYC).", "Together these used 24 vCPU-minutes."]}}